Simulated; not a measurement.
{"formula": "Pt2AsTe", "space_group": "R3m", "property": "one free layer's structure and bands, and the energy to peel it off the crystal", "method": {"name": "r²SCAN+rVV10", "program": "dft", "known_error": "In our tests its exfoliation energies lay within the wide scatter of measurements for three crystals and 35% under the one measurement for a fourth, and of gapless layers only graphene has been compared, whose work function it put 0.3 eV too low."}, "notes": ["The layer is polar, so its work functions are for its lower face and then its upper one, by the heights in its structure.", "The layer's values leave out spin–orbit coupling.", "The layer was relaxed with about 14 Å of vacuum between its images, keeping its symmetry, and wasn't tested for distortions or unstable vibrations. Its cell is converged to about 0.3% by its stress, with any steps made between relaxations in fixed cells.", "The space group and the ground state are the bulk crystal's, as are the sizes of the errors in the later notes, though their warnings about the method hold for the layer too."], "caution": "Some of these results are doubtful; see the notes after them.", "values": {"exfoliation_energy_meV_per_Å2": 45.8, "exfoliation_energy_meV_per_atom": 147, "layer_band_gap_eV": 0.0, "layer_states_at_fermi_level_per_eV_per_atom": 0.45, "layer_work_function_eV": [4.63, 4.65], "layer_step_in_vacuum_level_eV": 0.02, "layer_magnetic_order": "none", "layer_thickness_between_outermost_nuclei_Å": 3.74, "layer_strain_when_freed_percent": 0.7, "layer_spacing_in_the_crystal_Å": 6.52, "shortest_contact_between_layers_Å": 3.47}, "structure": {"free_layer": {"layer_group_in_its_standard_setting": "p3m1", "cell": {"a": 3.88, "b": 3.88, "gamma": 120.0}, "columns": ["element", "x", "y", "height_Å"], "atoms": [["Pt", 0.6667, 0.3333, -1.058], ["Pt", 0.3333, 0.6667, 0.53], ["As", 0.0, 0.0, -1.869], ["Te", 0.0, 0.0, 1.869]], "relaxed_in": "r²SCAN+rVV10"}, "bulk_crystal": {"cell": {"a": 3.852, "c": 19.552}, "sites": [["Pt", "3a", 0, 0, 0], ["Pt", "3a", 0, 0, 0.2526], ["As", "3a", 0, 0, 0.5382], ["Te", "3a", 0, 0, 0.7355]], "relaxed_in": "r²SCAN+rVV10", "starting_structure": "a calculated one from the Alexandria database"}}, "ground_state": {"method": "r²SCAN+rVV10", "program": "dft", "energy_above_hull_meV_per_atom": 112, "magnetic_order": "none"}, "notes_on_the_results": {"notes": ["The shortest contact between the crystal's layers is As–Te, which may be partly a chemical bond, unlike those in the van der Waals crystals of our tests."]}, "run_times": {"this_property": ["r²SCAN+rVV10 single point, 9 runs (4 atoms): from 15 s (196 k-points, cell with vacuum) to 98 s (2,250 k-points) on 4 vCPUs, summing to 8.2 min.", "r²SCAN+rVV10 single point (4 atoms, 2,250 k-points): 18 s on 16 vCPUs (AMD EPYC).", "r²SCAN+rVV10 relaxation in a fixed cell, 3 runs (4 atoms, 225 k-points, cell with vacuum): from 26 s (6 steps) to 31 s (5 steps) on 4 vCPUs (Intel Xeon), summing to 87 s.", "r²SCAN+rVV10 single point with band energies (4 atoms, 196 k-points, bands at 115 k-points, cell with vacuum): 26 s on 4 vCPUs (Intel Xeon).", "Together these used 45 vCPU-minutes."]}}